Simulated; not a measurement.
{"formula": "Ca5Sn2As6", "space_group": "Pbam", "property": "point defect", "of": {"defect": "Sn on As's site", "site": ["As", "4g", 0.1259, 0.7982, 0]}, "method": {"name": "DD-RSH-CAM supercell at one k-point, with the atoms held where r²SCAN+rVV10 left them after a search in PBEsol, and corrected for its size", "program": "VASP 6.6.1, with our DFT code for the band gap and the permittivities, and pydefect 0.10.1 for the correction"}, "notes": ["VASP then ran DD-RSH-CAM on three of the defect's structures and on the perfect cell, with the atoms held. Those are the states that were stable in r²SCAN or might become so, and the hybrid hasn't tested any other charge. The valence-band top is the perfect cell's highest level, moved by r²SCAN's step from its k-point to the true top, and the gap of 0.8 eV is DD-RSH-CAM's by our DFT code. These values leave out spin–orbit coupling, which hardly changes the ground state's gap. DD-RSH-CAM's share of exact exchange falls from 100% at short range to 9% at long range, which is the inverse of the crystal's electronic permittivity, and is half way between at 0.4 Å.", "Only the nearest neighbours are listed, so longer bonds may be left out."], "caution": "Some of these results are doubtful; see the notes after them.", "values": {"host_band_gap_eV": 0.84, "stable_charges": [0, -1], "further_charges_may_be_stable": true, "transition_levels": [{"charges": "0/-1", "above_valence_band_eV": null, "below_conduction_band_eV": null}]}, "structure": {"cell": {"a": 11.806, "b": 13.577, "c": 4.124}, "sites": [["Ca", "2a", 0, 0, 0], ["Ca", "4g", 0.1234, 0.2396, 0], ["Ca", "4g", 0.128, 0.5656, 0], ["Sn", "4h", 0.2141, 0.8927, 0.5], ["As", "4g", 0.1259, 0.7982, 0], ["As", "4h", 0.0674, 0.3877, 0.5], ["As", "4h", 0.1693, 0.0808, 0.5]], "relaxed_in": "r²SCAN+rVV10", "starting_structure": "a calculated one from the Materials Project"}, "ground_state": {"method": "r²SCAN+rVV10", "program": "our DFT code", "energy_above_hull_meV_per_atom": 0, "magnetic_order": "none"}, "notes_on_the_results": {"notes": ["Charges from +1 to −1 were calculated, in a supercell of 78 atoms whose images lie 11.8 Å apart. There, at one mean-value k-point, away from Γ, VASP relaxed eleven defect structures with PBEsol, and then, with r²SCAN+rVV10, the best at each charge that the defect held. A relaxation stops, often at its first step in the second functional, once it is predicted to gain under 4 meV more in the first or 8 meV in the second, and that gain is counted. One that runs out of steps may have up to 50 meV left. The size correction (after Kumagai and Oba) uses a static permittivity of 18 to 21 by axis. Of three sites it is on the one that is lowest at a charge of −1, by 0.49 and 0.61 eV in PBEsol. Its other charges were started only there, and on another site its levels may differ.", "A carrier is widely spread in the hybrid. In so small a cell its exchange with itself and the size correction then make its level too deep, so that isn't settled. In our tests such acceptors came out 0.15 to 0.35 eV deeper than measured.", "A charge of +1 isn't counted, since its last carriers are probably the band's own, which only so small a cell holds near the defect.", "As the Fermi level rises through the gap, the defect's charge seems to go from +1 to 0, then −1. (+1/0) isn't settled, and came out 0.01 eV above the valence-band top and 0.82 eV below the conduction-band bottom. (0/−1) isn't settled, and came out 0.19 eV above the valence-band top and 0.65 eV below the conduction-band bottom.", "Counting from the valence-band top, the study from r²SCAN+rVV10's energies, in HSE06's gap of 0.8 eV, has (0/−1) shallow, about 0.013 eV from the valence-band top by a hydrogen-like model.", "At a charge of −1, it has 2 Sn at 2.79 Å and 4 Ca at 3.01 to 3.22 Å, where As had 2 Sn at 2.64 Å and 4 Ca at 2.99 to 3.16 Å. At a charge of 0, with one unpaired electron and 35% of the atoms' spin on one Sn and one As, it has 2 Sn at 2.80 Å and 4 Ca at 3.05 to 3.29 Å, where As had 2 Sn at 2.64 Å and 4 Ca at 2.99 to 3.16 Å. At a charge of +1, it has 2 Sn at 2.80 to 2.83 Å and 4 Ca at 3.08 to 3.35 Å, where As had 2 Sn at 2.64 Å and 4 Ca at 2.99 to 3.16 Å, and lies 0.3 Å off the site.", "At a charge of +1 and 0 a carrier has a wide orbital, which in so small a cell gains up to 0.13 eV too much by exchange with itself, so it may be bound that much less.", "The remaining notes are on the crystal's structure and ground state.", "At its size, the gap in r²SCAN+rVV10 is typically 20 to 40% too narrow, by our tests, and can be under half the real one."], "on_the_method": {"known_error": "This sort of defect wasn't checked systematically, but donors' levels deeper than 0.1 eV were 0.4 eV from measured ones on average, and anion vacancies' 0.2 eV."}}, "run_times": {"this_property": ["Our DFT code, r²SCAN DFPT permittivity and Born charges with their ground state (26 atoms, 72 k-points, further k-points of its own for the field's response): 5.9 min on 16 vCPUs (AMD EPYC).", "Our DFT code, RPA@r²SCAN dielectric matrix at one q-point with its ground state (26 atoms, 2 k-points, 2,757 empty bands, 100 eV screening cutoff): 3.1 min on 16 vCPUs (AMD EPYC).", "Our DFT code, DD-RSH-CAM single point (26 atoms, 24 k-points): 7.7 min on 32 vCPUs (Intel Xeon).", "Our DFT code, DD-RSH-CAM's screened stand-in single point with band energies (26 atoms, 24 k-points, bands at 7 k-points): 5.8 min on 32 vCPUs (AMD EPYC).", "Our DFT code, r²SCAN single point (26 atoms, 20 k-points): 49 s on 4 vCPUs (AMD EPYC).", "Our DFT code, r²SCAN single point (26 atoms, 72 k-points): 22 s on 16 vCPUs (AMD EPYC).", "Our DFT code, r²SCAN single point with band energies, 2 runs (26 atoms, 40 k-points): 20 s (bands at 21 k-points) and 45 s (bands at 75 k-points) on 16 vCPUs (AMD EPYC).", "Our DFT code, HSE06 single point with band energies (26 atoms, 24 k-points, bands at 7 k-points): 7.2 min on 32 vCPUs (AMD EPYC).", "Our DFT code, r²SCAN single point with band energies (26 atoms, 32 k-points, bands at 4 k-points): 47 s on 4 vCPUs (AMD EPYC).", "Our DFT code, r²SCAN DFPT Γ-point phonons, permittivity and Born charges with their ground state (26 atoms, 72 k-points, further k-points of its own for the field's response): 9.7 min on 16 vCPUs (AMD EPYC).", "pydefect, finite-size charge corrections, 12 runs: 2 to 4 s each on 4 vCPUs, summing to 29 s.", "Its runs, timed or not, include those on the perfect crystal, and the semilocal search for the defect's structures."]}}